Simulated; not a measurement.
{"material": "Cr(110) on ZrN(001) (rock salt structure)", "family": "metal films on conducting carbides and nitrides", "design": {"metal": "Cr(110)", "substrate": "ZrN(001)"}, "interface": "Cr(110) on ZrN(001) (rock salt structure)", "metal_structure": "bcc", "model": "A clean film on a clean face, at 0 K. It is strained to a common cell with at least six of its atoms to a layer, and never to a smaller one or a multiple of that, even where the two lattices match, so it usually meets the face at many different sites. The work of adhesion is the work to part them, or twice the metal's surface energy if that is less. The contact angle follows from it by the Young–Dupré equation.", "method": "r²SCAN+rVV10 with PAW at 450 eV, in our DFT code. The learned potential PET-MAD searched for the face's reconstruction and the film's placing, and DFT relaxed the lowest that it found, with the ceramic's lower half held and the film's outer layers rigid. There is no dipole correction. Each material's crystal and surface energy, and an insulator's band edges, were calculated once beforehand, and aren't among this design's timed runs.", "check_against_measurements": {"summary": "The work of adhesion was compared with published wetting, mostly read at second hand (Samsonov 1980, Xiao 1996, Nicholas 1998, Frage 2002, and others). Nearly all is of liquid drops, whose works were divided by 0.78, the median ratio of the liquids' measured tensions to the calculated surface energies. Only six pairs on these crystals were scored, too few for a verdict. Changes between Ag, Cu, Co and Ni on TiN were 0.89 J/m² off, against 1.68 for predicting none. The one change of substrate was 2.7 J/m² off, against a single doubtful angle for Co on ZrN, so the least change is supported only for a change of metal. On TiN and TiC, Ag, Cu, Co and Sn came out 0.5 to 1.2 J/m² too high. Pairs that reacted in the laboratory or were disputed were left out, though some are allowed here, such as Co on TiC. The angle was not scored, and the height is unchecked. Those six are all on the rock salt structure. Two that were found later, Cu on Mo₂C and Ag on Ti₂SnC, were missed by 0.1 and 0.2 J/m². The second was calculated to wet fully, so its value is just twice silver's surface energy. The other structures are unchecked, as are films of Sb, Bi and compounds.", "properties": {"work of adhesion": {"bar": "missed, with an error in a change of 1.30 J/m² where at most 0.45 was allowed, on 4 independent changes where 8 were needed", "least_change_taken_as_resolved": "1.5 J/m²"}}}, "warnings": ["This method makes chromium far too magnetic, with 2.4 to 2.8 μB inside test films and a lattice constant of 2.945 Å in our DFT code, and 2.7 μB and 2.950 Å for the crystal in VASP, against a measured 0.62 μB and 2.884 Å (as quoted by Harris-Lee et al. 2021, arXiv:2103.02532). Held nonmagnetic, in cells of other strains, its surface energy was a quarter higher, and its work to part about 0.1 J/m² higher on three oxides and 1.0 higher on one nitride. So its values needn't be real chromium's.", "The pair was screened for reactions by a potential with no spin, which can miss this metal's."], "work_of_adhesion_J_per_m2": 2.55, "work_to_part_J_per_m2": 2.55, "work_to_part_before_sides_relax_J_per_m2": 3.31, "work_to_part_by_PET_MAD_J_per_m2": 2.46, "given_back_as_sides_relax_J_per_m2": {"film": 0.3, "ceramic": 0.46}, "contact_angle_degrees": 101, "metal_surface_energy_J_per_m2": 3.13, "ceramic_surface_energy_mean_of_both_faces_J_per_m2": 1.92, "first_layer_above_highest_ceramic_atom_angstrom": 2.4, "first_layer_to_nearest_ceramic_atom": {"Cr–Zr": {"least_angstrom": 2.7, "mean_angstrom": 2.89, "film_atoms": 10, "film_atoms_near_the_least": 10, "near_means_within_angstrom": 0.35}, "Cr–N": {"least_angstrom": 2.37, "mean_angstrom": 2.89, "film_atoms": 10, "film_atoms_near_the_least": 4, "near_means_within_angstrom": 0.35}}, "in_the_top_angstrom_of_a_cell_of_the_bare_face": "1 N and 1 Zr", "area_angstrom2": 62.9, "film_principal_strains": [0.0426, -0.0171], "angle_as_laid_between_film_shortest_in_plane_bond_and_face_shortest_repeat_degrees": 7.1, "k_mesh": [4, 3, 1], "structure_relaxed_by_PET_MAD": {"cell_angstrom": [[3.237, 6.473, 0.0], [-6.473, 6.473, 0.0], [0.0, 0.0, 26.147]], "elements": ["Zr", "Zr", "Zr", "Zr", "Zr", "Zr", "N", "N", "N", "N", "N", "N", "Zr", "Zr", "Zr", "Zr", "Zr", "Zr", "N", "N", "N", "N", "N", "N", "Zr", "Zr", "Zr", "Zr", "Zr", "Zr", "N", "N", "N", "N", "N", "N", "Zr", "Zr", "Zr", "Zr", "Zr", "Zr", "N", "N", "N", "N", "N", "N", "Cr", "Cr", "Cr", "Cr", "Cr", "Cr", "Cr", "Cr", "Cr", "Cr", "Cr", "Cr", "Cr", "Cr", "Cr", "Cr", "Cr", "Cr", "Cr", "Cr", "Cr", "Cr", "Cr", "Cr", "Cr", "Cr", "Cr", "Cr", "Cr", "Cr", "Cr", "Cr", "Cr", "Cr", "Cr", "Cr", "Cr", "Cr", "Cr", "Cr"], "positions_angstrom": [[-1.618, 4.854, 5.649], [-1.618, 8.091, 5.649], [-1.618, 11.328, 5.649], [-4.855, 8.091, 5.649], [1.618, 4.854, 5.649], [1.618, 8.091, 5.649], [-3.236, 6.472, 5.5], [-3.236, 9.709, 5.5], [-3.236, 12.946, 5.5], [0.0, 3.236, 5.5], [0.0, 6.472, 5.5], [0.0, 9.709, 5.5], [-3.236, 3.236, 7.828], [-3.236, 6.473, 7.828], [-3.236, 9.71, 7.828], [0.0, 0.0, 7.828], [0.0, 3.236, 7.828], [0.0, 6.473, 7.828], [-1.618, 4.855, 7.828], [-1.618, 8.091, 7.828], [-4.855, 4.855, 7.828], [-4.855, 8.091, 7.828], [1.618, 4.855, 7.828], [-1.618, 1.618, 7.828], [-1.619, 4.856, 10.102], [-1.611, 8.083, 10.123], [-4.846, 4.831, 10.107], [-4.855, 8.092, 10.093], [1.609, 4.88, 10.108], [-1.626, 1.629, 10.125], [-3.236, 6.466, 10.146], [-3.238, 9.709, 10.142], [0.006, 0.002, 10.143], [0.004, 3.246, 10.145], [-0.004, 6.484, 10.207], [-3.228, 3.228, 10.208], [0.028, 9.71, 12.573], [-3.305, 6.456, 12.413], [-3.251, 9.722, 12.413], [3.257, 6.465, 12.414], [0.074, 3.255, 12.413], [-0.028, 6.469, 12.571], [-1.616, 4.855, 12.522], [-1.694, 8.076, 12.413], [-4.869, 4.761, 12.361], [-4.85, 8.091, 12.573], [1.642, 4.949, 12.36], [-1.532, 1.635, 12.415], [-1.956, 10.98, 14.488], [-4.439, 14.63, 14.486], [-5.81, 18.438, 14.806], [-1.505, 15.74, 14.722], [-6.596, 13.265, 15.106], [-2.037, 8.032, 14.494], [-4.513, 11.668, 14.476], [-6.332, 15.886, 15.107], [-1.722, 13.392, 14.722], [-3.888, 17.175, 14.804], [-7.662, 15.244, 16.733], [-3.083, 12.643, 16.562], [-4.954, 16.507, 16.724], [-0.482, 13.916, 16.604], [-5.623, 11.259, 16.624], [-3.381, 10.016, 16.559], [-5.273, 13.887, 16.739], [-0.843, 11.401, 16.626], [-2.746, 15.212, 16.603], [-4.742, 19.095, 16.721], [-2.1, 10.68, 18.564], [-4.042, 14.564, 18.564], [-5.984, 18.448, 18.564], [-1.453, 15.858, 18.564], [-6.631, 13.269, 18.564], [-2.424, 8.091, 18.564], [-4.366, 11.974, 18.564], [-6.308, 15.858, 18.564], [-1.776, 13.269, 18.564], [-3.718, 17.153, 18.564], [-7.602, 15.211, 20.646], [-3.071, 12.622, 20.646], [-5.013, 16.506, 20.646], [-0.482, 13.916, 20.646], [-5.66, 11.327, 20.646], [-3.395, 10.033, 20.647], [-5.337, 13.916, 20.647], [-0.806, 11.327, 20.647], [-2.747, 15.211, 20.647], [-4.689, 19.095, 20.647]]}, "structure_relaxed_by_DFT": {"cell_angstrom": [[3.237, 6.473, 0.0], [-6.473, 6.473, 0.0], [0.0, 0.0, 26.147]], "elements": ["Zr", "Zr", "Zr", "Zr", "Zr", "Zr", "N", "N", "N", "N", "N", "N", "Zr", "Zr", "Zr", "Zr", "Zr", "Zr", "N", "N", "N", "N", "N", "N", "Zr", "Zr", "Zr", "Zr", "Zr", "Zr", "N", "N", "N", "N", "N", "N", "Zr", "Zr", "Zr", "Zr", "Zr", "Zr", "N", "N", "N", "N", "N", "N", "Cr", "Cr", "Cr", "Cr", "Cr", "Cr", "Cr", "Cr", "Cr", "Cr", "Cr", "Cr", "Cr", "Cr", "Cr", "Cr", "Cr", "Cr", "Cr", "Cr", "Cr", "Cr", "Cr", "Cr", "Cr", "Cr", "Cr", "Cr", "Cr", "Cr", "Cr", "Cr", "Cr", "Cr", "Cr", "Cr", "Cr", "Cr", "Cr", "Cr"], "positions_angstrom": [[-1.618, 4.854, 5.649], [-1.618, 8.091, 5.649], [-1.618, 11.328, 5.649], [-4.855, 8.091, 5.649], [1.618, 4.854, 5.649], [1.618, 8.091, 5.649], [-3.236, 6.472, 5.5], [-3.236, 9.709, 5.5], [-3.236, 12.946, 5.5], [0.0, 3.236, 5.5], [0.0, 6.472, 5.5], [0.0, 9.709, 5.5], [-3.236, 3.236, 7.828], [-3.236, 6.473, 7.828], [-3.236, 9.71, 7.828], [0.0, 0.0, 7.828], [0.0, 3.236, 7.828], [0.0, 6.473, 7.828], [-1.618, 4.855, 7.828], [-1.618, 8.091, 7.828], [-4.855, 4.855, 7.828], [-4.855, 8.091, 7.828], [1.618, 4.855, 7.828], [-1.618, 1.618, 7.828], [-1.618, 4.855, 10.099], [-1.612, 8.076, 10.112], [-4.844, 4.829, 10.098], [-4.855, 8.091, 10.064], [1.608, 4.881, 10.098], [-1.624, 1.634, 10.112], [-3.241, 6.466, 10.186], [-3.238, 9.711, 10.167], [0.001, -0.002, 10.167], [0.004, 3.244, 10.186], [0.001, 6.482, 10.218], [-3.238, 3.228, 10.218], [0.029, 9.699, 12.574], [-3.277, 6.455, 12.466], [-3.273, 9.697, 12.415], [3.272, 6.485, 12.415], [0.04, 3.254, 12.465], [-0.03, 6.483, 12.573], [-1.618, 4.854, 12.286], [-1.688, 8.072, 12.388], [-4.878, 4.783, 12.388], [-4.855, 8.091, 12.236], [1.64, 4.926, 12.387], [-1.55, 1.637, 12.388], [-1.987, 10.852, 14.697], [-4.197, 14.564, 14.772], [-5.948, 18.437, 15.12], [-1.449, 15.788, 15.011], [-6.627, 13.264, 15.257], [-2.278, 8.093, 14.772], [-4.488, 11.807, 14.699], [-6.322, 15.867, 15.258], [-1.789, 13.343, 15.01], [-3.764, 17.167, 15.119], [-7.636, 15.231, 17.124], [-3.094, 12.614, 16.998], [-5.009, 16.499, 17.151], [-0.473, 13.939, 17.076], [-5.649, 11.3, 17.1], [-3.382, 10.042, 16.999], [-5.312, 13.899, 17.123], [-0.826, 11.357, 17.101], [-2.766, 15.191, 17.075], [-4.703, 19.104, 17.151], [-2.105, 10.681, 19.166], [-4.047, 14.565, 19.166], [-5.989, 18.449, 19.166], [-1.458, 15.86, 19.166], [-6.636, 13.27, 19.166], [-2.429, 8.092, 19.166], [-4.371, 11.976, 19.166], [-6.313, 15.859, 19.166], [-1.782, 13.27, 19.166], [-3.723, 17.154, 19.166], [-7.607, 15.212, 21.249], [-3.076, 12.623, 21.249], [-5.018, 16.507, 21.249], [-0.487, 13.918, 21.249], [-5.665, 11.328, 21.249], [-3.4, 10.034, 21.249], [-5.342, 13.918, 21.249], [-0.81, 11.328, 21.249], [-2.752, 15.212, 21.249], [-4.694, 19.096, 21.249]]}, "run_times": ["search of a film's placings with PET-MAD (88 atoms): 52 s on 16 vCPUs (AMD EPYC).", "r²SCAN+rVV10 relaxation of a slab in our DFT code, 7 runs (40 to 88 atoms): 44 to 1,321 s each on 16 vCPUs (AMD EPYC, Intel Xeon)."]}